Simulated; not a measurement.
{"subject": "A step of wet etching: the Ta–O bond of TaO(OH)₂–OTaO(OH)₂, attacked in water by HF, with 6 further water molecules", "context": "The cluster is a free molecule that stands for one site of Ta₂O₅, with no lattice to hold it. A metal starts with at most four neighbours here, fewer than it has in many solids, and so may react far more easily than its film. Its levels include its uptake of water, which is taken to be fast, so they aren't like for like with a nonmetal's. It can take up only the case's own few waters, which it shares with any second metal, so it may still have too few. The etchant is met in dilute HF. Clusters and etchants are crossed systematically, so this needn't be a workable etch, and one step's rate isn't a film's etch rate.", "cluster_smiles": "[O]=[Ta]([OH])([OH])[O:2][Ta:1](=[O])([OH])[OH]", "etchant_smiles": "[FH:3]", "numbered_atoms": "1 is the centre, 2 leaves it, and 3 or an atom like it attacks. Protons on N, O, S and halogens are free to move, so the names are of the starting forms.", "total_charge": 0, "method": {"search": "A learned potential (OrbMol-v2), with a correction for the solvent that we fitted to DFT, searched at random for the complexes, intermediates and saddles, with protons passing directly or by way of the other molecules. It kept only paths on which the named etchant breaks the named bond, though a water may bind the centre too, and which leave the cluster's other bonds whole. So an attack by another of the molecules, on another bond or on a capping group may be faster. It also left out structures with a further bridge to a metal, which can be much lower. Most of that search ran on a quicker network that we taught to copy the potential, which then refined the lowest. A second search tried more of the waters on each metal, and other ways of sharing them and their protons, at the minima and saddles of the likelier paths, and a third did so again at those that then seemed to decide the barrier. DFT converged those that seemed clearly lower, and ωB97M-V chose among them. B3LYP-D4 binds each of a metal's ligands about 10 kJ/mol more weakly than ωB97M-V. That, and its liking for H₃O⁺, were then allowed for in choosing those forms, the paths and the side wells. All structures are closed shells, so no path by way of radicals, or of the solid's own electrons and holes, was searched.", "structures_and_vibrations": "B3LYP-D4 in PySCF, in a C-PCM continuum of water with SMD's radii (but at least 2 Å for metals), then converged the lowest candidates, followed each saddle downhill to both its ends by relaxations in short steps, and gave the vibrations, by differences of its forces. Its basis is def2-SVP on H to F, and def2-TZVP on heavier atoms without the main groups' f functions, with diffuse functions on N, chalcogens and halogens. Every structure, vibration and energy here is from DFT or beyond. ", "energies": "Final energies are single points by PySCF, in the def2-TZVPD basis with density fitting, in SMD's continuum of water at 25 °C, with SMD18's radii for Br and I and at least 2 Å for each metal. Elements past Kr have def2's scalar-relativistic core potentials, and there is no other relativity, no spin–orbit coupling and no counterpoise correction. The second continuum is C-PCM, with 1.2 times the van der Waals radii (1.32 Å for H, and at least 2.4 Å for metals) and no surface tensions. The values in a vacuum are on the same structures. There most ions with two or more negative charges don't bind their last electrons, which only the basis holds in. CCSD(T) is a composite estimate of its basis limit in a vacuum, with ωB97M-V's solvation energy added: Hartree–Fock in quadruple zeta, MP2's correlation extrapolated from triple and quadruple zeta (both by PySCF), and Psi4's DLPNO-CCSD(T) less its local MP2 in triple zeta, with its normal cut-offs, but for a tight one on pairs and looser ones on triples. The bases are jun-cc-pV(n+d)Z for H, B to F and Al to Cl, cc-pwCVnZ for the d block, and aug-cc-pwCVnZ less its highest diffuse shell for the heavier p block, with core potentials from Cu on. The d block's outer cores and the heavier p block's d shells are correlated, and other cores are frozen. On 14 small reactions of ours, the local approximation was 0.014 eV (0.6% of their mean size) from canonical CCSD(T) on average, and at most 0.04 eV (3%), and bound every complex a little too weakly.", "charges_and_bond_orders": "Charges, Wiberg's bond orders (both in intrinsic atomic orbitals) and frontier levels are ωB97M-V's in SMD. Atoms are numbered by their lines in that point's own structure, and angles are in degrees.", "free_energies": "A free energy adds to each method's energy the zero-point and thermal terms of a rigid rotor and harmonic oscillator, with Grimme's free-rotor entropy for soft modes, at 1 mol/L. Each state is the lowest arrangement that was found for it, with no symmetry number or entropy of conformers, so values are for one bond. Changes of conformer and of hydrogen bonds, the moves of protons away from an intermediate's centre or within the reactants' and products' complexes, and a metal's uptake of water are all taken to be fast.", "barriers_and_rates": "The barrier is the largest rise in free energy along the path, from the separate reactants, their complex, or any intermediate that is reached before that rise's top. B3LYP-D4, with estimated thermal terms, judges which minima off the path are so reached. But where such a minimum seemed deep enough to raise the barrier, and its way in lay within about 30 kJ/mol of that top, ωB97M-V at 25 °C settles it for all methods. Every method's barrier is along the path that is lowest by ωB97M-V, which needn't be its own lowest. Rates are Eyring's, with no tunnelling or recrossing. The continuum is that of pure water at 25 °C at every temperature, which is a rough stand-in for a hot or concentrated bath, and its own entropy is counted in the energy. Bringing molecules together costs a gas's entropy here, so a barrier from the separate reactants probably grows too fast with temperature, by roughly 15 kJ/mol in 100 K, and these rates give no reliable activation energy."}, "known_errors": "These calculations missed their check against measurements, in every method. On 31 measured rates of molecules in water, ωB97M-V's barriers are 13 kJ/mol (17%) off on average, which is over a hundredfold in rate. It orders 49 of 53 clearly different pairs of molecules' rates rightly, but its differences are about as far off as the measured ones are large. Against 19 etch rates of Si, Ge and their compounds, each taken as one site's barrier, it's 27 kJ/mol (30%) off, and orders only 16 of 21 clear pairs rightly, so it doesn't predict selectivities. Its 22 activation energies are 30 kJ/mol (51%) too low on average. No molecule tested an oxidation, fluoride's attack on Si, or any bond of Si or Ge but Si–O, and nothing tested HfO₂, ZrO₂, a low-k film or any III–V compound but AlN. For metals, ωB97M-V's barriers are 15 kJ/mol (29%) too low on average for eight exchanges on dissolved Al and Ga. Against nine etch rates of metals' oxides they are 44 (54%) too low, and order only 8 of 14 clear pairs rightly. In our own tests, three new searches in place of the one, with an earlier and less thorough way of following them up, moved 102 barriers by 4 kJ/mol (6%) on average, 13 of them by over 10, and by at most 26. Converging and vibrating the structures again in a triple-zeta basis on every atom moved 21 smaller cases' barriers by 1.2 kJ/mol (1.4%) on average, and by at most 4. The forces leave out the grid's response. Adding it, on a finer grid, moved 34 structures' free energies by 0.3 kJ/mol on average (0.4% of a typical barrier), and by at most 3.", "separate_reactants": {"about": "The zero of every level is the cluster alone at 1 mol/L, and the etchant together with its waters at 1 mol/L, each in the continuum. Its metal has taken up no more water there, so the other levels include any that it then binds.", "cluster": {"centre": "Ta6", "centre's_charge": 2.02, "centre's_neighbours": [{"atoms": "Ta6–O5", "group": "O(Ta), which leaves", "length_ang": 1.925, "bond_order": 0.86, "charge": -0.82, "hydrogen_bonds_accepted": 0}, {"atoms": "Ta6–O7", "group": "O", "length_ang": 1.758, "bond_order": 1.72, "charge": -0.82, "hydrogen_bonds_accepted": 0, "angle_from_the_leaving_atom": 108}, {"atoms": "Ta6–O8", "group": "OH", "length_ang": 1.923, "bond_order": 0.92, "charge": -0.82, "hydrogen_bonds_accepted": 0, "angle_from_the_leaving_atom": 110}, {"atoms": "Ta6–O9", "group": "OH", "length_ang": 1.923, "bond_order": 0.91, "charge": -0.82, "hydrogen_bonds_accepted": 0, "angle_from_the_leaving_atom": 110}], "highest_filled_eV": -11.182, "lowest_empty_eV": 0.544}, "etchant_with_its_waters": {"molecules": "HF + 6 H₂O", "highest_filled_eV": -11.589}}, "mechanism": "binding first: the metal takes a new group, beside its waters or in place of one, and the bond breaks afterwards", "lowest_path_found": [{"point": "the reactants' complex", "molecules": "Ta₂H₁₃O₁₁⁺ + F⁻ + 2 H₂O", "free_energy_at_25_C_kJ_per_mol": {"ωB97M-V": -109.5, "PBE0-D3(BJ)": -79.5, "r²SCAN-D4": -107.1, "LC-ωPBE-D3(BJ)": -108.4, "ωB97M-V in C-PCM": -152.7}, "energy_without_thermal_terms_by_ωB97M-V_kJ_per_mol": -193.4, "centre": "Ta6", "centre's_charge": 1.99, "centre's_neighbours": [{"atoms": "Ta6–O5", "group": "O(Ta), which leaves", "length_ang": 1.91, "bond_order": 0.9, "charge": -0.8, "hydrogen_bonds_accepted": 0}, {"atoms": "Ta6–O7", "group": "OH", "length_ang": 1.96, "bond_order": 0.82, "charge": -0.8, "hydrogen_bonds_accepted": 1, "angle_from_the_leaving_atom": 95}, {"atoms": "Ta6–O8", "group": "OH", "length_ang": 1.931, "bond_order": 0.92, "charge": -0.79, "hydrogen_bonds_accepted": 0, "angle_from_the_leaving_atom": 159}, {"atoms": "Ta6–O9", "group": "OH", "length_ang": 1.902, "bond_order": 1.03, "charge": -0.78, "hydrogen_bonds_accepted": 0, "angle_from_the_leaving_atom": 94}, {"atoms": "Ta6–O13", "group": "OH₂", "length_ang": 2.176, "bond_order": 0.41, "charge": -0.71, "hydrogen_bonds_accepted": 0, "angle_from_the_leaving_atom": 79}, {"atoms": "Ta6–O15", "group": "OH₂", "length_ang": 2.261, "bond_order": 0.32, "charge": -0.74, "hydrogen_bonds_accepted": 0, "angle_from_the_leaving_atom": 83}]}, {"point": "saddle 1", "what": "Between the two ends of its descents, Ta6–F10 forms, H25 moves from O16 to O8 and H32 moves from F10 to O16.", "unstable_mode_per_cm": "71i", "that_mode_mostly_changes": ["Ta6–F10"], "free_energy_at_25_C_kJ_per_mol": {"ωB97M-V": -76.7, "PBE0-D3(BJ)": -52.9, "r²SCAN-D4": -78.2, "LC-ωPBE-D3(BJ)": -74.9, "ωB97M-V in C-PCM": -119.1}, "energy_without_thermal_terms_by_ωB97M-V_kJ_per_mol": -153.3, "centre": "Ta6", "centre's_charge": 1.93, "centre's_neighbours": [{"atoms": "Ta6–O5", "group": "O(Ta), which leaves", "length_ang": 1.972, "bond_order": 0.72, "charge": -0.81, "hydrogen_bonds_accepted": 0}, {"atoms": "Ta6–O7", "group": "OH", "length_ang": 2.032, "bond_order": 0.64, "charge": -0.85, "hydrogen_bonds_accepted": 1, "angle_from_the_leaving_atom": 84}, {"atoms": "Ta6–O8", "group": "OH", "length_ang": 2.073, "bond_order": 0.57, "charge": -0.84, "hydrogen_bonds_accepted": 2, "angle_from_the_leaving_atom": 83}, {"atoms": "Ta6–O9", "group": "OH", "length_ang": 1.968, "bond_order": 0.82, "charge": -0.85, "hydrogen_bonds_accepted": 0, "angle_from_the_leaving_atom": 154}, {"atoms": "Ta6–F10", "group": "FH", "length_ang": 2.744, "bond_order": 0.09, "charge": -0.56, "hydrogen_bonds_accepted": 1, "angle_from_the_leaving_atom": 76}, {"atoms": "Ta6–O13", "group": "O", "length_ang": 1.777, "bond_order": 1.61, "charge": -0.8, "hydrogen_bonds_accepted": 1, "angle_from_the_leaving_atom": 105}], "other_changing_bonds": [{"atoms": "F10–H32", "length_ang": 1.089, "bond_order": 0.46}, {"atoms": "O16–H32", "length_ang": 1.275, "bond_order": 0.36}]}, {"point": "intermediate 1", "what": "an intermediate with the bond whole, and a new group other than water on the metal", "molecules": "Ta₂H₁₁O₁₀F + 3 H₂O", "free_energy_at_25_C_kJ_per_mol": {"ωB97M-V": -144.4, "PBE0-D3(BJ)": -112.2, "r²SCAN-D4": -138.0, "LC-ωPBE-D3(BJ)": -142.5, "ωB97M-V in C-PCM": -198.5}, "energy_without_thermal_terms_by_ωB97M-V_kJ_per_mol": -224.0, "centre": "Ta6", "centre's_charge": 2.03, "centre's_neighbours": [{"atoms": "Ta6–O5", "group": "O(Ta), which leaves", "length_ang": 1.906, "bond_order": 0.92, "charge": -0.79, "hydrogen_bonds_accepted": 0}, {"atoms": "Ta6–O7", "group": "OH", "length_ang": 2.007, "bond_order": 0.71, "charge": -0.82, "hydrogen_bonds_accepted": 1, "angle_from_the_leaving_atom": 90}, {"atoms": "Ta6–O8", "group": "OH", "length_ang": 1.974, "bond_order": 0.79, "charge": -0.82, "hydrogen_bonds_accepted": 1, "angle_from_the_leaving_atom": 94}, {"atoms": "Ta6–O9", "group": "OH", "length_ang": 1.901, "bond_order": 1.01, "charge": -0.78, "hydrogen_bonds_accepted": 0, "angle_from_the_leaving_atom": 96}, {"atoms": "Ta6–F10", "group": "F", "length_ang": 1.971, "bond_order": 0.62, "charge": -0.58, "hydrogen_bonds_accepted": 0, "angle_from_the_leaving_atom": 163}, {"atoms": "Ta6–O13", "group": "OH₂", "length_ang": 2.283, "bond_order": 0.3, "charge": -0.73, "hydrogen_bonds_accepted": 0, "angle_from_the_leaving_atom": 80}]}, {"point": "saddle 2", "what": "Between the two ends of its descents, H31 moves from O16 to O5.", "unstable_mode_per_cm": "839i", "that_mode_mostly_changes": ["O5–H31", "O16–H31"], "free_energy_at_25_C_kJ_per_mol": {"ωB97M-V": -100.4, "PBE0-D3(BJ)": -71.1, "r²SCAN-D4": -101.1, "LC-ωPBE-D3(BJ)": -100.2, "ωB97M-V in C-PCM": -139.0}, "energy_without_thermal_terms_by_ωB97M-V_kJ_per_mol": -175.8, "centre": "Ta6", "centre's_charge": 2.04, "centre's_neighbours": [{"atoms": "Ta6–O5", "group": "OH(Ta), which leaves", "length_ang": 2.024, "bond_order": 0.65, "charge": -0.84, "hydrogen_bonds_accepted": 0}, {"atoms": "Ta6–O7", "group": "OH", "length_ang": 1.939, "bond_order": 0.9, "charge": -0.81, "hydrogen_bonds_accepted": 0, "angle_from_the_leaving_atom": 91}, {"atoms": "Ta6–O8", "group": "OH", "length_ang": 2.011, "bond_order": 0.7, "charge": -0.83, "hydrogen_bonds_accepted": 1, "angle_from_the_leaving_atom": 90}, {"atoms": "Ta6–O9", "group": "OH", "length_ang": 2.001, "bond_order": 0.75, "charge": -0.82, "hydrogen_bonds_accepted": 1, "angle_from_the_leaving_atom": 96}, {"atoms": "Ta6–F10", "group": "F", "length_ang": 1.968, "bond_order": 0.63, "charge": -0.58, "hydrogen_bonds_accepted": 0, "angle_from_the_leaving_atom": 171}, {"atoms": "Ta6–O13", "group": "OH", "length_ang": 2.001, "bond_order": 0.72, "charge": -0.8, "hydrogen_bonds_accepted": 1, "angle_from_the_leaving_atom": 87}], "other_changing_bonds": [{"atoms": "O5–H31", "length_ang": 1.195, "bond_order": 0.42}, {"atoms": "O16–H31", "length_ang": 1.234, "bond_order": 0.4}]}, {"point": "intermediate 2", "what": "an intermediate with the bond whole, and a new group other than water on the metal", "molecules": "Ta₂H₁₁O₁₀F + 3 H₂O", "free_energy_at_25_C_kJ_per_mol": {"ωB97M-V": -123.5, "PBE0-D3(BJ)": -89.6, "r²SCAN-D4": -114.2, "LC-ωPBE-D3(BJ)": -119.8, "ωB97M-V in C-PCM": -164.1}, "energy_without_thermal_terms_by_ωB97M-V_kJ_per_mol": -207.7, "centre": "Ta6", "centre's_charge": 1.96, "centre's_neighbours": [{"atoms": "Ta6–O5", "group": "OH(Ta), which leaves", "length_ang": 2.14, "bond_order": 0.44, "charge": -0.82, "hydrogen_bonds_accepted": 0}, {"atoms": "Ta6–O7", "group": "O", "length_ang": 1.776, "bond_order": 1.65, "charge": -0.77, "hydrogen_bonds_accepted": 1, "angle_from_the_leaving_atom": 94}, {"atoms": "Ta6–O8", "group": "OH", "length_ang": 1.956, "bond_order": 0.85, "charge": -0.84, "hydrogen_bonds_accepted": 0, "angle_from_the_leaving_atom": 163}, {"atoms": "Ta6–O9", "group": "OH₂", "length_ang": 2.35, "bond_order": 0.24, "charge": -0.75, "hydrogen_bonds_accepted": 0, "angle_from_the_leaving_atom": 81}, {"atoms": "Ta6–F10", "group": "F", "length_ang": 2.001, "bond_order": 0.55, "charge": -0.58, "hydrogen_bonds_accepted": 1, "angle_from_the_leaving_atom": 81}, {"atoms": "Ta6–O13", "group": "OH", "length_ang": 1.995, "bond_order": 0.73, "charge": -0.83, "hydrogen_bonds_accepted": 1, "angle_from_the_leaving_atom": 86}], "imaginary_modes_counted_as_real_per_cm": ["6i"]}, {"point": "saddle 3", "what": "Between the two ends of its descents, Ta6–O5 breaks.", "unstable_mode_per_cm": "46i", "that_mode_mostly_changes": ["O5–Ta6"], "free_energy_at_25_C_kJ_per_mol": {"ωB97M-V": -81.8, "PBE0-D3(BJ)": -55.1, "r²SCAN-D4": -76.3, "LC-ωPBE-D3(BJ)": -79.2, "ωB97M-V in C-PCM": -122.4}, "energy_without_thermal_terms_by_ωB97M-V_kJ_per_mol": -157.5, "centre": "Ta6", "centre's_charge": 1.99, "centre's_neighbours": [{"atoms": "Ta6–O5", "group": "OH(Ta), which leaves", "length_ang": 3.135, "bond_order": 0.05, "charge": -0.78, "hydrogen_bonds_accepted": 0}, {"atoms": "Ta6–O7", "group": "O", "length_ang": 1.756, "bond_order": 1.75, "charge": -0.79, "hydrogen_bonds_accepted": 0, "angle_from_the_leaving_atom": 178}, {"atoms": "Ta6–O8", "group": "OH", "length_ang": 2.01, "bond_order": 0.7, "charge": -0.84, "hydrogen_bonds_accepted": 1, "angle_from_the_leaving_atom": 77}, {"atoms": "Ta6–O9", "group": "OH", "length_ang": 2.023, "bond_order": 0.67, "charge": -0.84, "hydrogen_bonds_accepted": 1, "angle_from_the_leaving_atom": 80}, {"atoms": "Ta6–F10", "group": "F", "length_ang": 1.965, "bond_order": 0.62, "charge": -0.59, "hydrogen_bonds_accepted": 0, "angle_from_the_leaving_atom": 74}, {"atoms": "Ta6–O13", "group": "OH", "length_ang": 2.023, "bond_order": 0.65, "charge": -0.85, "hydrogen_bonds_accepted": 1, "angle_from_the_leaving_atom": 75}], "other_imaginary_modes_counted_as_real_per_cm": ["49i"]}, {"point": "the products' complex", "molecules": "TaH₇O₆ + TaH₆O₅F + 2 H₂O", "free_energy_at_25_C_kJ_per_mol": {"ωB97M-V": -107.1, "PBE0-D3(BJ)": -75.4, "r²SCAN-D4": -102.9, "LC-ωPBE-D3(BJ)": -106.7, "ωB97M-V in C-PCM": -144.0}, "energy_without_thermal_terms_by_ωB97M-V_kJ_per_mol": -184.5, "centre": "Ta6", "centre's_charge": 2.02, "centre's_neighbours": [{"atoms": "Ta6–O5", "group": "O(Ta), which leaves", "length_ang": 4.051, "bond_order": 0, "charge": -0.79, "hydrogen_bonds_accepted": 1}, {"atoms": "Ta6–O7", "group": "OH", "length_ang": 1.943, "bond_order": 0.89, "charge": -0.81, "hydrogen_bonds_accepted": 0}, {"atoms": "Ta6–O8", "group": "OH", "length_ang": 2.046, "bond_order": 0.61, "charge": -0.81, "hydrogen_bonds_accepted": 2}, {"atoms": "Ta6–O9", "group": "OH", "length_ang": 1.93, "bond_order": 0.92, "charge": -0.8, "hydrogen_bonds_accepted": 0}, {"atoms": "Ta6–F10", "group": "F", "length_ang": 1.98, "bond_order": 0.59, "charge": -0.6, "hydrogen_bonds_accepted": 0}, {"atoms": "Ta6–O13", "group": "OH", "length_ang": 1.886, "bond_order": 1.06, "charge": -0.78, "hydrogen_bonds_accepted": 0}, {"atoms": "Ta6–O16", "group": "OH₂", "length_ang": 2.234, "bond_order": 0.34, "charge": -0.73, "hydrogen_bonds_accepted": 0}], "imaginary_modes_counted_as_real_per_cm": ["14i"]}], "barrier": {"at_25_C_kJ_per_mol": {"ωB97M-V": 62.6, "PBE0-D3(BJ)": 57.1, "r²SCAN-D4": 61.7, "LC-ωPBE-D3(BJ)": 63.3, "ωB97M-V in C-PCM": 76.1}, "range_over_the_methods_kJ_per_mol": 19.0, "that_range_as_percent_of_ωB97M-V's_barrier": 30, "by_ωB97M-V_it_runs": "from intermediate 1 to saddle 3", "its_parts_by_ωB97M-V_kJ_per_mol": {"energy_in_a_vacuum": 124.6, "the_continuum": -58.1, "zero_point_energy": -0.5, "thermal_enthalpy": -0.3, "minus_T_times_entropy": -3.1}, "the_same_rise_by_the_structures'_B3LYP-D4_kJ_per_mol": 54.4}, "rates": [{"celsius": 25, "barrier_by_ωB97M-V_kJ_per_mol": 62.6, "log10_of_the_rate_per_second_with_1_mol_per_L_of_etchant": {"ωB97M-V": 1.8, "PBE0-D3(BJ)": 2.8, "r²SCAN-D4": 2.0, "LC-ωPBE-D3(BJ)": 1.7, "ωB97M-V in C-PCM": -0.5}}, {"celsius": 80, "barrier_by_ωB97M-V_kJ_per_mol": 62.4, "log10_of_the_rate_per_second_with_1_mol_per_L_of_etchant": {"ωB97M-V": 3.6, "PBE0-D3(BJ)": 4.4, "r²SCAN-D4": 3.8, "LC-ωPBE-D3(BJ)": 3.5, "ωB97M-V in C-PCM": 1.6}}], "net_reaction": {"about": "That bond's reaction with the neutral reagent, between separate molecules in the continuum with no explicit water, each at 1 mol/L but for water, which is pure. Against eight measured equilibria, ωB97M-V's net reactions are 28 kJ/mol (109%) too favourable for the four in which HF replaces a borate's OH, and 6 (47%) off on average for the rest. Against the NBS tables (Wagman et al., J. Phys. Chem. Ref. Data 11, Suppl. 2, 1982), ωB97M-V in SMD hydrates a lone HF 14 kJ/mol (43%) too weakly, and a water 4 kJ/mol (16%) too strongly, which by itself makes the side with HF too high.", "smiles": "F + [O]=[Ta]([OH])([OH])[O][Ta](=[O])([OH])[OH] >> [O]=[Ta]([OH])([OH])[F] + [O]=[Ta]([OH])([OH])[OH]", "free_energy_at_25_C_kJ_per_mol": {"ωB97M-V": -27.2, "PBE0-D3(BJ)": -24.6, "r²SCAN-D4": -29.8, "LC-ωPBE-D3(BJ)": -27.6, "CCSD(T)": -17.4, "ωB97M-V in C-PCM": -20.1}, "energy_without_thermal_terms_by_ωB97M-V_kJ_per_mol": -15.5}, "other_saddles_or_held_points": {"about": "These are the structures' own B3LYP-D4 energies, with no thermal terms, above the reactants' complex. None is on the paths above.", "list": [{"between": ["intermediate 2", "an intermediate with the bond whole, and a new group other than water on the metal"], "is_a_saddle": true, "energy_kJ_per_mol": 33.8, "changing_bonds_ang": ["O–H 1.26", "O–H 1.17"]}, {"between": ["the products' complex", "an intermediate with the bond whole, and a new group other than water on the metal"], "is_a_saddle": true, "energy_kJ_per_mol": 46.8, "changing_bonds_ang": ["O–Ta 3.02"]}, {"between": ["the products' complex", "intermediate 1"], "is_a_saddle": true, "energy_kJ_per_mol": 74.2, "changing_bonds_ang": ["O–Ta 3.16"]}]}, "starts_in_the_search": 9912, "series": ["MO(OH)₂–OMO(OH)₂, in which what changes is the element M", "TaO(OH)₂–OTaO(OH)₂ with each etchant"], "structures_ang": {"the separate cluster": ["O -0.142 1.440 -2.378", "Ta -0.532 1.682 -0.681", "O -2.404 2.093 -0.513", "O 0.510 3.146 0.005", "O -0.118 0.062 0.274", "Ta 0.558 -1.716 0.570", "O 1.246 -2.305 -0.937", "O -0.866 -2.887 1.118", "O 1.922 -1.690 1.924", "H -3.028 2.115 -1.255", "H 1.171 3.635 -0.509", "H -1.169 -3.655 0.610", "H 2.852 -1.922 1.772"], "the reactants' complex": ["O 2.022 -1.900 -0.279", "Ta 0.490 -1.371 -1.274", "O 0.842 -2.372 -2.920", "O 1.295 0.285 -2.041", "O -0.269 -0.411 0.243", "Ta -0.961 1.228 0.939", "O -1.802 1.775 -0.745", "O -1.022 2.896 1.910", "O -2.497 0.409 1.703", "F 2.454 -0.626 1.902", "O -0.873 -2.771 -0.826", "O -2.881 -2.126 0.925", "O 0.453 0.688 2.503", "O -1.316 -0.405 -2.374", "O 0.872 2.096 -0.061", "O 3.183 1.819 1.257", "H 0.363 -3.103 -3.334", "H 1.002 0.650 -2.889", "H -0.417 3.478 2.391", "H 2.225 -1.439 0.596", "H -1.562 2.602 -1.190", "H -1.095 -3.462 -1.466", "H -2.709 -0.537 1.446", "H -2.175 -2.366 0.269", "H -3.720 -2.274 0.461", "H 0.734 1.368 3.134", "H 1.274 0.100 2.274", "H -1.590 0.421 -1.897", "H -2.100 -0.977 -2.382", "H 1.077 1.544 -0.864", "H 1.721 2.076 0.469", "H 3.054 0.862 1.485", "H 3.929 1.843 0.638"], "saddle 1": ["O 1.464 1.229 2.151", "Ta -0.349 1.179 1.546", "O -0.018 2.928 0.212", "O -1.084 2.515 2.745", "O -0.014 0.254 -0.070", "Ta -0.348 -0.994 -1.559", "O -2.300 -0.590 -1.169", "O 1.565 -1.649 -1.104", "O -0.795 -2.751 -2.325", "F -0.928 -2.471 0.680", "O -0.987 -0.368 2.508", "O 3.158 -0.068 0.505", "O -0.061 -0.032 -3.025", "O -2.396 1.317 0.576", "O -0.012 2.653 -2.397", "O 1.299 -3.177 0.984", "H -0.462 3.765 0.416", "H -1.728 3.234 2.686", "H 2.028 -2.105 -1.823", "H -1.024 -3.520 -1.783", "H -2.962 -0.760 -1.854", "H -1.060 -1.199 1.993", "H 3.773 -0.684 0.932", "H 2.611 -0.629 -0.100", "H 1.611 -2.626 0.196", "H -3.164 1.276 1.166", "H -0.010 2.817 -0.793", "H -2.504 0.590 -0.122", "H 0.002 1.698 -2.660", "H 0.780 3.041 -2.798", "H 2.151 0.747 1.609", "H 0.070 -2.846 0.902", "H 1.692 -2.773 1.776"], "intermediate 1": ["O 0.510 1.947 1.867", "Ta -0.837 0.683 1.473", "O -0.054 -0.817 2.596", "O -2.469 -0.882 1.036", "O -0.006 -0.226 -0.037", "Ta 0.437 -1.750 -1.094", "O -1.290 -2.617 -0.548", "O 2.325 -1.222 -1.318", "O -0.152 -1.013 -2.745", "F 0.935 -3.565 -1.677", "O -2.090 1.175 2.865", "O -1.800 1.737 0.064", "O 1.152 -2.475 0.949", "O -0.680 1.603 -2.413", "O 2.524 2.772 0.394", "O 2.134 1.541 -1.980", "H -0.545 -1.181 3.346", "H -2.852 -1.298 1.825", "H 2.395 2.357 -0.503", "H -0.419 -0.053 -2.766", "H -2.116 -1.628 0.462", "H -2.963 0.853 3.128", "H -2.503 2.360 0.300", "H 0.994 -3.407 1.168", "H 3.062 -1.519 -0.765", "H -1.149 1.713 -1.543", "H 0.711 -1.925 1.674", "H -1.134 2.179 -3.045", "H 2.510 3.728 0.239", "H 1.279 2.286 1.312", "H 2.277 0.591 -1.771", "H -1.359 -3.557 -0.329", "H 1.171 1.609 -2.163"], "saddle 2": ["O 1.206 -2.185 1.610", "Ta -0.104 -2.116 0.411", "O 1.224 -2.190 -1.366", "O -1.759 -2.044 -1.242", "O 0.020 -0.096 -0.026", "Ta -0.161 1.265 -1.513", "O 1.362 2.260 -0.840", "O -1.916 0.439 -2.044", "O -1.264 2.569 -0.473", "F -0.225 2.380 -3.133", "O -0.267 -4.045 0.082", "O -1.651 -1.860 1.574", "O 0.847 -0.027 -2.662", "O 2.541 -0.256 2.916", "O 0.231 3.604 1.498", "O 0.341 1.007 2.114", "H 1.165 -2.995 -1.904", "H -1.648 -2.629 -2.007", "H 0.388 1.995 1.999", "H -2.231 2.545 -0.447", "H -1.904 -1.119 -1.610", "H -0.828 -4.412 -0.617", "H -1.522 -1.728 2.525", "H 0.888 0.012 -3.629", "H -2.788 0.833 -1.901", "H 2.586 -0.454 3.864", "H 1.137 -1.392 -1.990", "H 2.139 -1.062 2.497", "H -0.465 3.399 0.821", "H -0.155 4.255 2.104", "H 0.192 0.464 1.016", "H 1.413 2.906 -0.118", "H 1.206 0.677 2.492"], "intermediate 2": ["O -1.795 0.307 -1.241", "Ta -0.980 1.766 0.232", "O -2.418 3.060 0.058", "O -2.109 0.628 1.399", "O 0.520 0.225 0.310", "Ta 0.690 -1.874 0.687", "O 1.706 -2.176 -0.738", "O 0.668 -3.624 1.560", "O -0.647 -1.274 2.524", "F 2.083 -1.228 1.969", "O -0.058 2.435 -1.328", "O 0.001 2.613 1.622", "O -1.106 -2.033 -0.167", "O 1.594 -1.259 -3.285", "O 1.831 1.299 3.079", "O -0.292 0.657 -3.422", "H -2.411 3.759 -0.614", "H -2.870 0.125 1.072", "H -1.858 -2.288 0.391", "H -0.182 -0.974 3.321", "H -1.352 0.365 -2.131", "H -0.022 1.998 -2.207", "H -0.620 0.722 -4.331", "H 2.710 1.704 3.127", "H 0.716 2.169 2.160", "H 1.665 -1.597 -2.355", "H -1.623 -0.625 -0.915", "H 2.483 -0.943 -3.507", "H -1.239 -0.521 2.242", "H 1.975 0.416 2.675", "H 1.380 0.593 0.055", "H 1.142 -4.381 1.184", "H 0.418 -0.043 -3.422"], "saddle 3": ["O -1.601 0.052 -0.548", "Ta -0.809 0.497 1.490", "O -2.294 1.734 1.586", "O -1.719 -1.051 2.105", "O 0.755 -0.387 0.818", "Ta 0.511 -3.281 -0.363", "O 0.407 -4.881 -1.079", "O 2.154 -2.564 -1.272", "O -1.079 -3.260 0.888", "F 1.591 -3.460 1.269", "O 0.017 1.064 3.153", "O 2.905 -0.095 -0.823", "O -0.623 -2.112 -1.563", "O 0.087 2.207 0.371", "O -1.860 4.116 0.187", "O 1.335 1.797 -1.926", "H -2.385 2.607 1.154", "H -1.517 -1.946 1.681", "H 2.552 -3.075 -1.992", "H -1.882 -3.710 0.586", "H 2.759 -1.056 -1.060", "H -0.443 1.651 3.772", "H 1.542 -0.179 0.260", "H -0.272 -1.935 -2.449", "H -2.246 4.299 -0.684", "H -0.506 2.985 0.238", "H -1.248 -0.802 -0.975", "H 0.566 2.058 -0.499", "H -1.766 4.982 0.615", "H -2.566 0.056 -0.647", "H 3.788 -0.027 -0.431", "H 2.017 1.144 -1.635", "H 1.831 2.574 -2.226"], "the products' complex": ["O -0.926 -0.240 1.518", "Ta 0.500 -1.643 1.639", "O -0.452 -2.642 3.032", "O 2.205 -2.504 2.073", "O 0.051 -2.510 0.134", "Ta -1.219 0.169 -2.627", "O -2.601 -0.848 -3.538", "O 0.552 0.731 -1.771", "O -1.929 1.911 -3.057", "F -0.077 0.127 -4.244", "O 1.704 -0.279 0.332", "O 1.015 2.438 2.463", "O -1.901 0.112 -0.870", "O 0.139 2.886 -0.079", "O 1.256 -0.085 3.171", "O -0.320 -1.851 -2.305", "H -1.420 -2.679 3.031", "H 2.841 -2.247 2.755", "H 1.280 0.858 -2.398", "H -1.918 2.296 -3.946", "H -2.598 -1.738 -3.917", "H 1.238 0.098 -0.483", "H 2.145 0.467 0.768", "H 0.672 2.575 1.541", "H 0.413 2.935 3.038", "H -1.553 0.007 0.068", "H -0.170 -2.137 -1.332", "H 0.286 2.134 -0.702", "H -0.820 3.026 -0.092", "H 2.140 -0.195 3.553", "H 1.168 0.887 2.924", "H -0.966 0.548 2.079", "H -0.733 -2.602 -2.760"]}, "run_times": ["search by a learned potential (OrbMol-v2) plus a model of solvation (33 atoms): 735 s on 32 vCPUs (Intel Xeon).", "convergence of saddles, with the descents to their ends, by B3LYP-D4 in C-PCM water, in PySCF, 13 runs (33 atoms): 516 to 2,654 s each on 16 vCPUs (AMD EPYC, Intel Xeon).", "relaxation of the lowest candidates by B3LYP-D4 in C-PCM water, in PySCF, 8 runs (33 atoms): 566 to 1,280 s each on 16 vCPUs (AMD EPYC, Intel Xeon).", "search by a learned potential (OrbMol-v2) plus a model of solvation, 5 runs (13 to 33 atoms): 181 to 2,951 s each on 16 vCPUs (AMD EPYC, Intel Xeon).", "vibrations by B3LYP-D4 in C-PCM water, in PySCF, 8 runs (33 atoms): 1,253 to 1,989 s each on 32 vCPUs (AMD EPYC, Intel Xeon).", "def2-TZVPD single points in PySCF, in four functionals in SMD water, and in ωB97M-V also in C-PCM and a vacuum, 16 runs (33 atoms): 1,388 to 2,373 s each on 8 vCPUs (AMD EPYC, Intel Xeon).", "relaxation of the lowest candidates by B3LYP-D4 in C-PCM water, in PySCF (13 atoms): 449 s on 8 vCPUs (AMD EPYC).", "vibrations by B3LYP-D4 in C-PCM water, in PySCF, 2 runs (13 to 20 atoms): 232 to 299 s each on 16 vCPUs (AMD EPYC, Intel Xeon).", "relaxation of the lowest candidates by B3LYP-D4 in C-PCM water, in PySCF, 8 runs (2 to 20 atoms): 12 to 297 s each on 4 vCPUs (AMD EPYC, Intel Xeon).", "search by a learned potential (OrbMol-v2) plus a model of solvation, 3 runs (2 to 8 atoms): 11 to 170 s each on 4 vCPUs (AMD EPYC).", "vibrations by B3LYP-D4 in C-PCM water, in PySCF, 3 runs (2 to 8 atoms): 7 to 147 s each on 4 vCPUs (AMD EPYC, Intel Xeon).", "def2-TZVPD single points in PySCF, in four functionals in SMD water, and in ωB97M-V also in C-PCM and a vacuum, 5 runs (2 to 20 atoms): 11 to 359 s each on 4 vCPUs (AMD EPYC)."]}